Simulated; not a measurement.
{"formula": "C17H19Co", "space_group": "P2_1", "property": "relaxed structure and formation energy", "method": {"name": "r²SCAN+rVV10", "program": "dft", "known_error": "On molecular and organic crystals with hydrogen in our tests, none with a Hubbard U, it put 14 formation energies 0.1 eV per atom below their measured enthalpies, and made volumes 5% too small, on average. Its competing phases and elements may have used any of our builds. Put on one zero, their energies agreed within 0.13 meV per atom in nine of ten, but about one magnetic run in fifty ended in another state."}, "notes": ["The hull is built from a list of measured and predicted phases of these elements, in the same method. Most of those were relaxed by a learned potential and then loosely by DFT, which in a few left the potential's cell as it was.", "In our tests the cohesive energies of 22 transition metals missed by 0.4 eV per atom on average, and a compound carries its elements' errors in proportion.", "The formation energy leaves out zero-point energy, which matters with so much hydrogen.", "The cohesive energy is relative to free atoms, and not to free molecules.", "An organic compound can lie far above the hull and still keep, since its bonds change only over high barriers.", "The groups are judged by their atoms' distances, and leave out bonds to metals.", "A label such as C1 counts that element's sites, in the structure's order.", "Our list of phases has no other structure of this formula, so none was compared.", "In a crystal of molecules, the gap in r²SCAN+rVV10 was typically 35 to 45% narrower than by G₀W₀ in our tests."], "values": {"formation_energy_eV_per_atom": 0.005, "energy_above_hull_meV_per_atom": 171, "cohesive_energy_eV_per_atom": 4.87, "band_gap_eV": 2.44, "gap_is_direct": true, "least_direct_gap_eV": 2.44, "density_g_per_cm3": 1.46, "volume_Å3_per_atom": 8.7, "magnetic_order": "none", "covalent_groups_of_non_metals_per_formula_unit": {"C9H7": 1, "C8H12": 1}, "dimensions_of_bonding": 0, "is_polar": true, "nearest_neighbours_Å": {"C–H": 1.08, "C–C": 1.37, "Co–C": 1.94}, "neighbours": {"Co": "9 C at 1.94 to 2.08 Å", "C1, C10, C15 and C17": "1 H at 1.08 to 1.09 Å and 2 C at 1.37 to 1.42 Å (C–C–C 119 to 121°)", "C2 and C5": "3 C at 1.42 to 1.45 Å and 1 Co at 2.08 Å", "C3, C11 and C12": "1 H at 1.08 Å, 2 C at 1.42 to 1.44 Å (C–C–C 108 to 109°) and 1 Co at 2.03 to 2.04 Å", "C4, C6, C7 and C8": "3 C at 1.46 to 1.48 Å and 1 Co at 1.94 to 1.97 Å", "C9, C13, C14 and C16": "3 H at 1.09 to 1.10 Å and 1 C at 1.48 Å", "H1, H2, H3, H4, H5, H6, H7, H8, H9, H10, H11, H12, H13, H14, H15, H16, H17, H18 and H19": "1 C at 1.08 to 1.10 Å"}, "lowest_mixture_of_other_formulas": [{"formula": "CH4", "space_group": "I-43m", "share_of_atoms": 0.642, "formation_energy_eV_per_atom": -0.258, "structure_is_from": "the Materials Project"}, {"formula": "C", "share_of_atoms": 0.331}, {"formula": "Co", "share_of_atoms": 0.027}], "energy_above_that_mixture_meV_per_atom": 171}, "structure": {"cell": {"a": 6.934, "b": 7.703, "c": 12.315, "beta": 101.95}, "sites": [["Co", "2a", 0.0649, 0.0016, 0.2875], ["C", "2a", 0.0364, 0.486, 0.9713], ["C", "2a", 0.0494, 0.0825, 0.1245], ["C", "2a", 0.0504, 0.2655, 0.2757], ["C", "2a", 0.0622, 0.2753, 0.704], ["C", "2a", 0.0738, 0.6917, 0.8214], ["C", "2a", 0.0817, 0.3904, 0.6123], ["C", "2a", 0.1311, 0.8828, 0.4292], ["C", "2a", 0.1505, 0.7686, 0.3366], ["C", "2a", 0.203, 0.1923, 0.7964], ["C", "2a", 0.235, 0.5007, 0.013], ["C", "2a", 0.2467, 0.0905, 0.1889], ["C", "2a", 0.2469, 0.206, 0.2792], ["C", "2a", 0.2484, 0.4604, 0.5676], ["C", "2a", 0.2649, 0.949, 0.5304], ["C", "2a", 0.2789, 0.7027, 0.8676], ["C", "2a", 0.3138, 0.6736, 0.3022], ["C", "2a", 0.3557, 0.6101, 0.9618], ["H", "2a", 0.0055, 0.3545, 0.3335], ["H", "2a", 0.0546, 0.9014, 0.9899], ["H", "2a", 0.1271, 0.1447, 0.8599], ["H", "2a", 0.2015, 0.5719, 0.5138], ["H", "2a", 0.2026, 0.0648, 0.5613], ["H", "2a", 0.2779, 0.0819, 0.7669], ["H", "2a", 0.2891, 0.8522, 0.5973], ["H", "2a", 0.2857, 0.6602, 0.212], ["H", "2a", 0.3065, 0.3622, 0.5182], ["H", "2a", 0.3015, 0.4263, 0.0859], ["H", "2a", 0.3166, 0.284, 0.8358], ["H", "2a", 0.3307, 0.5427, 0.3373], ["H", "2a", 0.3701, 0.5014, 0.6342], ["H", "2a", 0.3723, 0.0208, 0.1717], ["H", "2a", 0.3733, 0.7843, 0.8288], ["H", "2a", 0.3745, 0.2384, 0.3427], ["H", "2a", 0.4087, 0.9835, 0.5137], ["H", "2a", 0.4537, 0.7414, 0.329], ["H", "2a", 0.5121, 0.6184, 0.9976]], "relaxed_in": "r²SCAN+rVV10", "before_relaxation": {"source": "a measured one from the Crystallography Open Database", "space_group": "P2_1", "cell": {"a": 7.093, "b": 7.901, "c": 12.462, "beta": 102.58}, "sites": [["Co", "2a", 0.0648, 0, 0.2849], ["C", "2a", 0.0427, 0.4886, 0.9735], ["C", "2a", 0.0444, 0.0818, 0.1224], ["C", "2a", 0.0524, 0.2617, 0.2715], ["C", "2a", 0.0629, 0.2791, 0.7053], ["C", "2a", 0.073, 0.6877, 0.8246], ["C", "2a", 0.079, 0.3919, 0.6149], ["C", "2a", 0.1301, 0.8824, 0.4278], ["C", "2a", 0.1475, 0.7711, 0.3365], ["C", "2a", 0.2018, 0.1951, 0.7961], ["C", "2a", 0.2367, 0.5032, 0.0138], ["C", "2a", 0.2398, 0.0909, 0.1849], ["C", "2a", 0.2413, 0.2036, 0.2737], ["C", "2a", 0.2434, 0.4616, 0.571], ["C", "2a", 0.2633, 0.9453, 0.5291], ["C", "2a", 0.2764, 0.6984, 0.8699], ["C", "2a", 0.3066, 0.673, 0.3046], ["C", "2a", 0.3543, 0.6104, 0.9623], ["H", "2a", 0.0132, 0.3423, 0.3246], ["H", "2a", 0.0332, 0.9175, 0.9912], ["H", "2a", 0.1394, 0.1743, 0.8577], ["H", "2a", 0.2017, 0.5649, 0.529], ["H", "2a", 0.2151, 0.0532, 0.5512], ["H", "2a", 0.2433, 0.0872, 0.77], ["H", "2a", 0.2702, 0.8624, 0.5883], ["H", "2a", 0.277, 0.6563, 0.2248], ["H", "2a", 0.2845, 0.3776, 0.5229], ["H", "2a", 0.2954, 0.4409, 0.0775], ["H", "2a", 0.3145, 0.2683, 0.8205], ["H", "2a", 0.3189, 0.5626, 0.3414], ["H", "2a", 0.3516, 0.4879, 0.6323], ["H", "2a", 0.3544, 0.0322, 0.1674], ["H", "2a", 0.3562, 0.7667, 0.8355], ["H", "2a", 0.3587, 0.2355, 0.3304], ["H", "2a", 0.3923, 0.9619, 0.5145], ["H", "2a", 0.4282, 0.7355, 0.3267], ["H", "2a", 0.4886, 0.6199, 0.9934]]}}, "measured": ["Measured at 110 K: a = 7.093 Å, b = 7.901 Å, c = 12.462 Å and β = 102.58° (Mutseneck et al., Organometallics, 2004; COD 4061163). The relaxed volume is 5.6% smaller. In the measured cell, the relaxed fractional coordinates put every atom but H within 0.08 Å of its measured place, and every H within 0.26 Å. A measured place of H is often rough, above all where it was found with X-rays, which hardly see H and put it too near the atom that it is bonded to."], "notes_on_the_results": {"notes": ["DFT reaches this structure both by itself and after a learned potential has taken the relaxation's first steps. No distortion of lower symmetry was looked for, except any that an order of spins or orbitals brings, so the crystal may be unstable against one.", "Its volume ends 6% smaller than in the measured structure from which it began. The calculation leaves out thermal and zero-point expansion.", "The strongest bonds, judged by their lengths, form separate CoC₁₇H₁₉ groups, and the shortest contact between those is H–H at 2.29 Å. Between atoms other than H it is C–C at 3.60 Å.", "The formation energy is relative to ferromagnetic fcc Co (lower in r²SCAN+rVV10 than its usual form), graphite and H₂ molecules.", "No moments survive from a start with parallel spins.", "The band gap is direct, at a point near k = (0.26, 0, 0.03). The valence bands are as high at the zone-boundary point k = (0, 0, 0.5), to within 0.01 eV. Here k is in the reciprocal axes of the conventional cell."]}, "run_times": {"relaxation_and_ground_state": ["The learned potential PET-OMat, first guess at the structure, which DFT may not use (74 atoms): 33 s on 4 vCPUs (Intel Xeon).", "r²SCAN+rVV10 single point, 2 runs (74 atoms, spin-polarised): 23 s (12 k-points) and 23 s (18 k-points) on 16 vCPUs (AMD EPYC).", "r²SCAN+rVV10 relaxation, 5 runs (74 atoms): from 22 s (16 k-points, 2 steps) to 42 s (75 k-points, 2 steps) on 16 vCPUs, summing to 2.5 min.", "r²SCAN+rVV10 single point with band energies, 2 runs (74 atoms, 16 k-points): 35 s (bands at 28 k-points) and 76 s (bands at 69 k-points) on 16 vCPUs (AMD EPYC).", "Together these used 85 vCPU-minutes."]}}